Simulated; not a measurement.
{"formula": "Hg2SnSe4", "space_group": "I-42m", "property": "band gap", "method": {"name": "HSE06, without phonons or spin–orbit coupling, but for the values that name the coupling", "program": "dft", "known_error": "In our tests on 150 semiconductors to which it gave 1 to 4 eV, HSE06 missed the measured gap by 0.3 eV on average, and was up to about 1 eV too narrow in ionic ones."}, "notes": ["The change that spin–orbit coupling makes to the gap is from HSE06 made self-consistent with it.", "In our tests on 16 gaps under 4 eV, HSE06 with the coupling was 0.2 eV narrower than measured on average, and it can be 1 eV narrower in an ionic crystal."], "caution": "The crystal's structure or ground state is in some doubt; see the notes after the results.", "structure": {"cell": {"a": 5.97, "c": 11.364}, "sites": [["Hg", "4d", 0, 0.5, 0.25], ["Sn", "2a", 0, 0, 0], ["Se", "8i", 0.2342, 0.2342, 0.3927]], "relaxed_in": "r²SCAN+rVV10", "starting_structure": "a calculated one from the Alexandria database"}, "values": {"band_gap_eV": 1.08, "gap_type": "direct", "valence_top_at": "Γ", "conduction_bottom_at": "Γ", "least_direct_gap_eV": 1.08, "band_gap_with_spin_orbit_eV": 0.95, "least_direct_gap_with_spin_orbit_eV": 0.95}, "ground_state": {"method": "r²SCAN+rVV10", "program": "dft", "energy_above_hull_meV_per_atom": 27, "band_gap_eV": 0.62, "band_gap_with_spin_orbit_eV": 0.51, "magnetic_order": "none"}, "notes_on_the_results": {"notes": ["The remaining notes are on the crystal's structure and ground state.", "Another structure of this formula, a measured one (COD 1531463) in space group I-4, lies 15 meV per atom below the crystal."]}, "run_times": {"this_property": ["HSE06 single point with band energies (7 atoms, 75 k-points, bands at 3 k-points): 27 s on 16 vCPUs (Intel Xeon).", "HSE06 single point (7 atoms, 16 k-points): 4 s on 16 vCPUs (AMD EPYC).", "HSE06+SOC single point (7 atoms, 16 k-points): 26 s on 16 vCPUs (AMD EPYC).", "Together these used 15 vCPU-minutes."]}}